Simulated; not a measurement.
{"formula": "UCm6O12", "space_group": "R-3", "property": "refractive index and optical absorption", "method": {"name": "r²SCAN by independent particles, moved to HSE06's gap, without excitons, local fields, phonons or spin–orbit coupling", "program": "dft", "known_error": "In our test on PbTe, whose gap spin–orbit coupling nearly closes, this method falsely made it a solar cell of 28% efficiency."}, "notes": ["Spin–orbit coupling, which is left out, may change the gap and this spectrum.", "The onsets share the error of HSE06's gap. We have no test on such magnets, and in our tests on four magnetic dioxides of actinides HSE06 missed the measured gap by 0.3 eV on average.", "Coordinates of k are in the reciprocal axes of the conventional cell.", "The remaining notes are on the crystal's structure and ground state.", "Nearly all the compounds of Cm from which the hull is built are copies of like elements' compounds, so a missing competing phase is likelier than usual.", "The ground state's two gaps alone don't show whether spin–orbit coupling has inverted the bands.", "With spin–orbit coupling a gap in r²SCAN is usually too narrow, unless the bands are inverted, so it needn't be nearer the real one than the gap without.", "r²SCAN can choose the wrong magnetic order, or give one to a crystal that really has none."], "caution": "Some of these results are doubtful; see the notes after them.", "values": {"refractive_index_at_long_wavelengths": 2.12, "electronic_permittivity": 4.49, "refractive_index_at_589_nm": 2.18, "refractive_index_at_589_nm_by_polarisation": {"across c": 2.19, "along c": 2.16}, "birefringence_at_long_wavelengths": 0.032, "birefringence_at_589_nm": 0.033, "abbe_number": null, "onset_of_direct_absorption_at_1_per_μm_eV": 2.66, "onset_above_band_gap_eV": 0.05, "onset_of_direct_absorption_at_10_per_μm_eV": 4.02, "direct_absorption_at_589_nm_per_μm": 0, "efficiency_of_an_ideal_solar_cell_0.5_μm_thick_by_direct_absorption_percent": 4.8}, "structure": {"cell": {"a": 10.239, "c": 9.678}, "sites": [["U", "3a", 0, 0, 0], ["Cm", "18f", 0.0424, 0.2539, 0.6436], ["O", "18f", 0.0347, 0.2221, 0.4], ["O", "18f", 0.0382, 0.1927, 0.8901]], "relaxed_in": "r²SCAN", "starting_structure": "a guess, made by putting other elements into another crystal's structure, with its cell estimated from like compounds, by learned potentials and a fit to DFT's volumes"}, "ground_state": {"method": "r²SCAN", "program": "dft", "energy_above_hull_meV_per_atom": 0, "magnetic_order": "antiferromagnetic"}, "notes_on_the_results": {"notes": ["Spin–orbit coupling takes much of r²SCAN's gap, so this spectrum, which lacks it, may be far from the real one.", "Every transition is moved up by 1.78 eV, which makes the least direct gap 2.66 eV, as in HSE06. The band gap in HSE06 is 2.61 eV, and without phonons nothing is absorbed between the two.", "The transition across r²SCAN's least direct gap, at a point near k = (0, 0, 0.5), is forbidden or nearly so: its Kane energy 2|p|²/m is under 0.01 eV. No transition at that point up to 3.0 eV higher has a mean Kane energy of 1 eV.", "Some polarisation reaches 1 per μm at 2.66 eV, but from 2.84 to 3.11 eV none does, and only at 3.18 eV do they all. By axis, it is first reached at 2.66 eV across c and 3.11 eV along c. In between, the strongest absorption falls back to 0.00 per μm, at 3.01 eV.", "Up to 10 eV, the mean ε₂, smoothed by 0.1 eV, has peaks of 0.53 at 3.5 eV, 1.3 at 4.4 eV, 3.3 at 6.6 eV and 4.9 at 8.2 eV.", "The mean index rises by 0.0631 from 656 to 486 nm, for an Abbe number of 18.7, which doesn't count, since the crystal absorbs at or near those wavelengths.", "Sunlight (AM1.5G) offers 4.9 mA/cm² above the band gap of 2.61 eV, of which a film 500 nm thick on a mirror, with no reflection at its front, absorbs 2.3. With only the radiative loss of a perfect absorber with that gap, a film's efficiency would be 4.8%. That is as uncertain as the absorption near the edge.", "The shift exceeds the gap that it corrects, so the strength of the absorption near the edge is uncertain. Where that absorption is strong, the index is uncertain too, even at long wavelengths. In a magnet one shift for all transitions is crude, and those within an ion's own shell, which colour many such crystals, are missing. With uranium and Cm, spin–orbit coupling could lower the edge by anything from almost nothing to about 1.2 eV, and no value from this spectrum is corrected for that. If p, d or f levels of uranium and Cm form a band edge, spin–orbit coupling mixes them, which can brighten a weak or forbidden transition, though not one that parity forbids, and can shrink the spread between polarisations. r²SCAN misplaces the f levels of uranium and Cm, so the transitions from or to them are unreliable.", "A weaker band lies below the main absorption, and the onset at 1 per μm may be either's.", "The remaining notes are on the crystal's structure and ground state.", "At its size, the gap in r²SCAN is typically 20 to 40% too narrow, by our tests, and can be under half the real one."]}, "run_times": {"this_property": ["HSE06 single point with band energies (19 atoms, 3×3×3 k-mesh, bands at 4 k-points, spin-polarised): 7.0 min on 16 vCPUs (Intel Xeon).", "r²SCAN single point with independent-particle optics, 2 runs (19 atoms, 162 k-points, spin-polarised): 1.8 min (1 k-point for the optics, 110 empty bands) and 34 min (145 empty bands, k·p interpolation between the k-points) on 16 vCPUs (Intel Xeon).", "Together these used 12 vCPU-hours."]}}